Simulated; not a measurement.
{"formula": "C32H16GeI2N8", "space_group": "P-1", "property": "refractive index and optical absorption", "method": {"name": "r²SCAN+rVV10 by independent particles, moved to HSE06's gap, without excitons, local fields, phonons or spin–orbit coupling", "program": "dft", "known_error": "In our tests on three crystals of molecules or rare-gas atoms the refractive index was 6 to 9% too high, partly because their relaxed cells are denser than the measured ones."}, "notes": ["Local fields, which are strong in a molecule or a molecular ion, would lower the index most along its bonds, and can halve the birefringence. If p, d or f levels of I form a band edge, spin–orbit coupling mixes them, which can brighten a weak or forbidden transition, though not one that parity forbids, and can shrink the spread between polarisations.", "The onsets rest on HSE06's gap, which is too narrow in such crystals, and leave out excitons, which lower a real edge and so take back much of that error, or reverse it. In our two tests, that gap lay 0.3 and 0.4 eV above the measured edge of absorption."], "caution": "Some of these results are doubtful; see the notes after them.", "structure": {"cell": {"a": 7.377, "b": 8.567, "c": 11.4, "alpha": 72.72, "beta": 77.59, "gamma": 86.34}, "sites": [["Ge", "1a", 0, 0, 0], ["C", "2i", 0.0033, 0.2176, 0.1613], ["C", "2i", 0.0267, 0.67, 0.6481], ["C", "2i", 0.061, 0.7785, 0.7105], ["C", "2i", 0.1055, 0.7063, 0.5208], ["C", "2i", 0.1736, 0.9166, 0.6481], ["C", "2i", 0.1786, 0.0021, 0.7391], ["C", "2i", 0.1891, 0.3136, 0.9633], ["C", "2i", 0.2175, 0.845, 0.4583], ["C", "2i", 0.254, 0.9515, 0.5212], ["C", "2i", 0.2626, 0.2237, 0.7929], ["C", "2i", 0.3155, 0.4315, 0.8693], ["C", "2i", 0.3614, 0.3747, 0.7634], ["C", "2i", 0.3934, 0.574, 0.8711], ["C", "2i", 0.4374, 0.399, 0.3425], ["C", "2i", 0.4868, 0.4572, 0.6569], ["C", "2i", 0.4832, 0.3416, 0.2365], ["N", "2i", 0.0717, 0.9177, 0.8525], ["N", "2i", 0.1184, 0.3259, 0.0764], ["N", "2i", 0.1617, 0.19, 0.9141], ["N", "2i", 0.2698, 0.1397, 0.7122], ["H", "2i", 0.0588, 0.4375, 0.3024], ["H", "2i", 0.0814, 0.6267, 0.4673], ["H", "2i", 0.2761, 0.8683, 0.3589], ["H", "2i", 0.3417, 0.0578, 0.4738], ["H", "2i", 0.3397, 0.3312, 0.4249], ["H", "2i", 0.3594, 0.6173, 0.9533], ["H", "2i", 0.4195, 0.2303, 0.2377], ["H", "2i", 0.4746, 0.5921, 0.422], ["I", "2i", 0.2767, 0.8341, 0.1047]], "relaxed_in": "r²SCAN+rVV10", "starting_structure": "a measured one from the Crystallography Open Database"}, "values": {"refractive_index_at_long_wavelengths": 2.43, "electronic_permittivity": 6.19, "refractive_index_at_589_nm": 1.2, "refractive_index_at_589_nm_by_polarisation": {"at 41° from c": 0.78, "at 15° from b": 1.04, "at 26° from a": 1.79}, "birefringence_at_long_wavelengths": 1.089, "birefringence_at_589_nm": 1.008, "abbe_number": null, "onset_of_direct_absorption_at_1_per_μm_eV": 1.4, "onset_above_band_gap_eV": 0.0, "onset_of_direct_absorption_at_10_per_μm_eV": 1.48, "direct_absorption_at_589_nm_per_μm": 2.9, "efficiency_of_an_ideal_solar_cell_0.5_μm_thick_by_direct_absorption_percent": 27.6}, "ground_state": {"method": "r²SCAN+rVV10", "program": "dft", "energy_above_hull_meV_per_atom": 220, "magnetic_order": "none"}, "notes_on_the_results": {"notes": ["Every transition is moved up by 0.24 eV, which makes the least direct gap 1.40 eV, as in HSE06. That is also its band gap.", "The transition across r²SCAN+rVV10's least direct gap, at Γ, is weak: its Kane energy 2|p|²/m is 0.76 eV, as a mean over polarisations. The first transition at that point whose mean Kane energy is 1 eV or more lies 1.74 eV higher. But absorption is strong just above that gap, so the transition across the least direct gap doesn't describe the edge.", "Some polarisation reaches 1 per μm at 1.40 eV, but from 1.82 to 1.98 eV none does, and only at 2.02 eV do they all. The first polarisation lies at 29° from c and the last at 35° from a, 60° apart. In between, the strongest absorption falls back to 0.00 per μm, at 1.89 eV.", "Up to 8 eV, the mean ε₂, smoothed by 0.1 eV, has peaks of 17 at 1.6 eV, 4.4 at 3.2 eV, 4.9 at 5.1 eV and 3.5 at 6.7 eV.", "Light of 589 nm lies above the direct gap, so the index there is the real part of a complex one, which we haven't tested and which can change fast with the wavelength. The mean index rises by 1.4363 from 656 to 486 nm, for an Abbe number of 0.2, which doesn't count, since the crystal absorbs at or near those wavelengths.", "The mean indices, the absorption, its onsets and the efficiency are from n and k averaged over the three principal polarisations, whose permittivities are the eigenvalues of the complex tensor. The electronic permittivity is the mean of those eigenvalues in the static limit, and so needn't be the mean index squared. At 589 nm the three polarisations have indices of 0.80, 1.04 and 1.78, and coefficients 4πk/λ of 2.2, 2.0 and 4.7 per μm. The principal polarisations aren't all linear here, so their indices differ from those of linear ones, which give the birefringence. The onsets that are given for single polarisations are for linear ones, which needn't be these. Where the polarisations differ much, a real film or powder can be far from their mean, depending on its grains' size and orientation.", "Sunlight (AM1.5G) offers 32.8 mA/cm² above the band gap of 1.40 eV, of which a film 500 nm thick on a mirror, with no reflection at its front, absorbs 27.3. With only the radiative loss of a perfect absorber with that gap, a film's efficiency would be 27.6%.", "At photon energies where a polarisation has a negative ε₁ and an ε₂ under 0.05, it reflects light and hardly absorbs it, so its k counts as zero in the absorption, the onsets and the efficiency. That holds for a uniform film, and for these smeared lines, which have no far tails. Lines with tails could absorb much of that light, and so could a film of very fine grains, unless all three ε₁ are negative. Counting that k would raise the efficiency from 27.6 to 32.0%.", "The remaining notes are on the crystal's structure and ground state.", "In our tests on crystals of molecules, so narrow a gap in r²SCAN+rVV10 was typically 25 to 40% narrower than HSE06's, which may itself be too narrow."]}, "run_times": {"this_property": ["HSE06 single point with band energies (59 atoms, 18 k-points, bands at 6 k-points): 72 s on 32 vCPUs (Intel Xeon).", "r²SCAN+rVV10 single point with independent-particle optics (59 atoms, 32 k-points, 270 bands, k·p interpolation between the k-points): 86 s on 16 vCPUs (Intel Xeon).", "r²SCAN+rVV10 single point with independent-particle optics (59 atoms, 32 k-points, 1 k-point for the optics, 72 empty bands): 35 s on 16 vCPUs (AMD EPYC).", "Together these used 71 vCPU-minutes."]}}